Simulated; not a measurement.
{"formula": "Rb5O2F", "space_group": "Cmcm", "property": "band gap", "method": {"name": "HSE06, without phonons or spin–orbit coupling, but for the values that name the coupling", "program": "dft", "known_error": "In our tests on 150 semiconductors to which it gave 1 to 4 eV, HSE06 missed the measured gap by 0.3 eV on average, and was up to about 1 eV too narrow in ionic ones."}, "notes": ["Coordinates of k are in the reciprocal axes of the conventional cell."], "values": {"band_gap_eV": 1.4, "gap_type": "indirect, but nearly direct", "valence_top_at": "zone-boundary point k = (0, 1, 0)", "conduction_bottom_at": "Γ", "least_direct_gap_eV": 1.42, "least_direct_gap_at": "Γ", "band_gap_with_spin_orbit_eV": 1.4}, "structure": {"cell": {"a": 5.277, "b": 13.943, "c": 13.545}, "sites": [["Rb", "4c", 0, 0.221, 0.25], ["Rb", "8f", 0, 0.0493, 0.613], ["Rb", "8f", 0, 0.3004, 0.5675], ["O", "8f", 0, 0.1366, 0.0638], ["F", "4c", 0, 0.8006, 0.25]], "relaxed_in": "r²SCAN+rVV10", "starting_structure": "a calculated one from the Alexandria database"}, "ground_state": {"method": "r²SCAN+rVV10", "program": "dft", "energy_above_hull_meV_per_atom": 82, "band_gap_eV": 0.49, "magnetic_order": "none"}, "notes_on_the_results": {"notes": ["Spin–orbit coupling doesn't change the gap in r²SCAN on this structure, and so is taken not to change HSE06's."]}, "run_times": {"this_property": ["HSE06 single point with band energies (16 atoms, 30 k-points, bands at 4 k-points): 26 s on 32 vCPUs (Intel Xeon).", "r²SCAN single point, 2 runs (16 atoms): 11 s (24 k-points) and 33 s (80 k-points) on 4 vCPUs (Intel Xeon).", "r²SCAN single point with band energies (16 atoms, 48 k-points, bands at 72 k-points): 18 s on 16 vCPUs (Intel Xeon).", "r²SCAN single point with band energies (16 atoms, 48 k-points, bands at 8 k-points): 27 s on 4 vCPUs (Intel Xeon).", "r²SCAN+SOC single point with band energies (16 atoms, 30 k-points, with a search for the band edges over many further k-points): 32 s on 16 vCPUs (Intel Xeon).", "Together these used 32 vCPU-minutes.", "Of these, the runs added for a study of the band edges with spin–orbit coupling (methods run: r²SCAN, r²SCAN+SOC) used 18 vCPU-minutes.", "A calculation may also rest on runs that weren't added for it."]}}